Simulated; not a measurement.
{"film": "amorphous In–Ga oxide (In:Ga = 2:1)", "defect": "one added H", "method": "Plane-wave PAW DFT in VASP 6.6.1, with the potentials In_d, Ga_d_GW, Zn, O and H, at 450 eV, in a periodic amorphous cell of about 72 metal atoms, made self-consistent at the one k-point (¼, ¼, ¼). Each run begins with a rough one in PBEsol, which in a charged cell gives a BRMIX warning, as it starts from neutral atoms. Every run is a single point at a structure that r²SCAN relaxed in our DFT code, in a cell that a learned potential had quenched. A defect's structure is a minimum from a search about one site. It needn't be the lowest there, nor its charge the stable one. The cell has one defect for about 100 O, and a uniform background cancels any charge. Its O are matched to the perfect film's by the least movement, which also names any vacant site, and a distance from the defect is from the nearest of that site and its H. r²SCAN and LAK are meta-GGAs, and HSE06 is a screened hybrid. A quadrupole coupling, as NMR sees it, is C_Q = eQV_zz/h, where V_zz is the largest principal value in size of the electric field gradient at the nucleus, with the atoms at rest and no spin. η is that tensor's asymmetry, from 0 to 1, and near 1 the sign of C_Q means little. Q is 2.85783 for ²H, −25.58 for ¹⁷O, 772 for ¹¹⁵In, 107 for ⁷¹Ga and 122 for ⁶⁷Zn, in mb (Pyykkö, Mol. Phys. 116, 1328, 2018), the last good to 8%. The cores are frozen, so their polarisation is left out. The atoms described are any H, any hydroxyl's O, the nearest metal to any H on metal and, where electrons are trapped, the nearby metal or pair of metals whose spheres gain most s electrons in r²SCAN. Beside an H, those must also match the metals that hold the electrons in our DFT code. If that leaves no O or no metal, the most changed one is added, which is that within 4 Å whose 1s level the defect moves most, up or down. In, Ga and Zn count as bonded to O within 2.65, 2.35 and 2.5 Å, and to H within 2.45, 2.2 and 2.25, and H to O within 1.3.", "film's_making": "The film is modelled by 8 cubic, periodic and stoichiometric cells of 180 atoms, with no surface and no hydrogen of their own. A learned potential cooled each from a melt, at 10 K/ps from 1,900 to 700 K, at no pressure. r²SCAN relaxed the cells to zero pressure, though a cube keeps a shear stress of about 1 GPa, and aged them: it put a vacancy (neutral, and +2) or a proton at each O, or a hydride beside each metal atom, relaxed, undid that and relaxed again, and kept any form that was over 0.04 eV lower with no O–O or metal–metal bond. A wider search can still find lower ones. A sputtered or ALD film isn't made so, and its structure may differ.", "known_errors": "Against PySCF's r²SCAN with all electrons in 11 small molecules, the gradients at In, Ga and Zn were on average 10 to 12% too small with the usual potentials, and 2 to 4% with semicore ones, which free the next s and p shells. With either they were about 4% too small at O, and 3% too large at H. In four cells of amorphous InGaZnO₄, semicore potentials raised In's by 10%, Ga's by 9% and Zn's by 4%. No value here is corrected for that. In five defects' cells with the usual potentials, a cutoff of 600 eV or four k-points moved an element's in r²SCAN by under 1% on average. No larger cell was tried, and no second code has repeated a film.", "lab_check": "Against seven measured couplings of Zn, Ga and O in crystalline oxides and hydroxides, r²SCAN's median miss was 20%, which misses our bar of 15%, LAK's 20% and HSE06's 18%. r²SCAN's were 20 to 26% too small at three Ga, 43% at the one Zn, and up to 17% too large at three O. With semicore potentials, which we tried afterwards, its median miss was 18%. We found none at In or H, or in a film.", "series": "Quadrupole couplings: added H atoms in amorphous In–Ga oxide (In:Ga = 2:1)", "cell": {"name": "cell 2, site 149", "atoms_with_no_defect": "In48 Ga24 O108", "side_Å": 13.15, "film's_density_g/cm³": 6.44}, "charge": "+1", "hydrogen_is": "a hydroxyl", "atoms_within_4_Å_of_the_defect_or_described_below,_by_their_numbers_in_this_cell,_xyz_in_Å": "H 180: 0.00 0.00 0.00; O 96: -0.48 -0.60 -0.66; O 137: 0.34 0.89 1.26; In 18: -1.86 -1.17 0.92; In 24: -1.66 0.82 -1.84; O 145: -0.08 -1.80 1.92; In 0: 1.75 2.04 0.24; In 20: 1.04 -1.21 -2.19; O 98: -0.21 2.35 -1.36; Ga 56: -1.14 1.50 2.24; O 168: 2.35 0.70 -1.71; O 149: 2.08 -2.10 -0.54; In 44: 1.40 -0.44 2.65; O 127: -2.11 2.23 0.75; O 155: -3.19 0.20 -0.44; O 108: 3.00 0.40 1.21; O 77: 0.07 0.29 -3.25; O 147: -2.76 0.32 2.22; In 34: 1.13 -3.28 0.99; O 152: -0.34 0.51 3.72; In 5: 3.70 -0.79 -0.40; In 45: 1.06 2.21 -2.98; O 134: -2.89 -2.56 -0.38; O 80: -0.55 -2.55 -3.02", "nuclei": [{"nucleus": "²H of atom 180", "is": "a hydroxyl's H", "neighbours_(and_how_many_O_each_metal_has)": "nearest O at 1.013 and 1.58 Å; its O has In at 2.17 Å (6 O), In at 2.19 Å (6 O), In at 2.24 Å (6 O)", "C_Q_MHz": {"r²SCAN": 0.166, "LAK": 0.162, "HSE06": 0.166}, "η": {"r²SCAN": 0.09, "LAK": 0.1, "HSE06": 0.09}}, {"nucleus": "¹⁷O of atom 96", "is": "a hydroxyl's O", "neighbours_(and_how_many_O_each_metal_has)": "In at 2.17 Å (6 O), In at 2.19 Å (6 O), In at 2.24 Å (6 O); H at 1.013 Å", "from_the_defect_Å": 1.01, "in_the_perfect_film": "In at 2.05 Å (6 O), In at 2.08 Å (6 O), In at 2.10 Å (6 O)", "moved_from_there_Å": 0.29, "in_the_perfect_film_in_r²SCAN": {"C_Q_MHz": 5.34, "η": 0.48}, "C_Q_MHz": {"r²SCAN": -3.44, "LAK": -3.84, "HSE06": -3.35}, "η": {"r²SCAN": 0.83, "LAK": 0.69, "HSE06": 0.9}}, {"nucleus": "¹¹⁵In of atom 24", "is": "the most changed metal within 4 Å", "neighbours": "O at 2.12, 2.16, 2.16, 2.19, 2.29 and 2.39 Å; nearest metal Ga at 3.13 Å", "from_the_defect_Å": 2.61, "in_the_perfect_film": "O at 2.08, 2.14, 2.17, 2.18, 2.32 and 2.50 Å; nearest metal Ga at 3.13 Å", "moved_from_there_Å": 0.09, "in_the_perfect_film_in_r²SCAN": {"C_Q_MHz": 237, "η": 0.76}, "C_Q_MHz": {"r²SCAN": 233, "LAK": 230, "HSE06": 244}, "η": {"r²SCAN": 0.51, "LAK": 0.51, "HSE06": 0.52}}], "other_atoms_within_4_Å": {"columns": "the atom (and its neighbours), its distance from the defect in Å, C_Q in MHz in the perfect film in r²SCAN, the same here in r²SCAN, LAK and HSE06, and η here in r²SCAN", "rows": ["O 137 (In2Ga) 1.58 3.72 -2.76 -2.61 -2.91 0.47", "In 18 (6 O) 2.38 -216 -89 -88 -93 0.94", "O 145 (In3Ga) 2.63 1.27 1.44 1.39 1.50 0.54", "In 0 (7 O) 2.70 -275 -256 -255 -269 0.98", "In 20 (6 O) 2.71 212 -257 -255 -270 0.82", "O 98 (In4) 2.72 -3.19 3.37 -3.17 3.59 0.99", "Ga 56 (5 O) 2.93 9.7 12.1 12.1 12.5 0.56", "O 168 (In5) 2.99 -2.27 -2.15 -2.02 -2.29 0.45", "O 149 (In4) 3.00 2.43 2.84 2.60 3.05 0.57", "In 44 (6 O) 3.03 -234 -211 -209 -220 0.10", "O 127 (InGa2) 3.16 4.71 4.67 4.44 4.83 0.17", "O 155 (In2Ga2) 3.22 2.59 -1.99 -1.93 -2.03 0.89", "O 108 (In4) 3.26 -2.02 -1.94 -1.83 -2.03 0.82", "O 77 (In4) 3.26 -2.12 -2.13 -1.87 -2.30 0.15", "O 147 (In2Ga2) 3.55 -2.52 -2.48 -2.35 -2.56 0.97", "In 34 (6 O) 3.61 -171 -164 -162 -174 0.26", "O 152 (InGa2, was In2Ga2) 3.77 4.00 4.44 4.23 4.60 0.53", "In 5 (6 O) 3.80 197 207 205 216 0.25", "In 45 (5 O) 3.85 -271 -274 -272 -290 0.75", "O 134 (In3Ga) 3.88 1.90 -1.32 -1.33 -1.28 1.00", "O 80 (In3Ga) 3.99 -1.94 -1.64 -1.55 -1.70 0.44"]}, "run_times": ["r²SCAN ground state, with core levels and field gradients, in VASP, 2 runs (180 to 181 atoms): 667 to 943 s each on 16 vCPUs (AMD EPYC, Intel Xeon).", "LAK ground state, with core levels and field gradients, in VASP (181 atoms): 715 s on 16 vCPUs (Intel Xeon).", "HSE06 ground state, with core levels and field gradients, in VASP (181 atoms): 3,768 s on 16 vCPUs (AMD EPYC)."]}